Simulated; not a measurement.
{"formula": "YSbSe3", "space_group": "P2_1/m", "property": "spin–orbit splittings at the band edges", "method": {"name": "r²SCAN with spin–orbit coupling", "program": "dft", "known_error": "In our tests on 11 semiconductors with no atom heavier than tellurium, r²SCAN's split-off energies were typically 5% under the measured ones (in Carrier and Wei, arXiv:cond-mat/0403409), while its gaps are usually too narrow, and its spin splittings have had only one test against measurement (Sakano et al., arXiv:1205.3005)."}, "notes": ["The bands, and so the gap, were made self-consistent with spin–orbit coupling, with no atom moved.", "The crystal has an inversion, which with time reversal keeps every level twofold, so no band's spins are split.", "Coordinates of k are in the reciprocal axes of the conventional cell.", "The remaining notes are on the crystal's structure and ground state.", "Without spin–orbit coupling, a narrow gap in r²SCAN+rVV10 of a compound of Sb, Te, Hg or Tl can be too wide as well as too narrow."], "structure": {"cell": {"a": 7.237, "b": 4.044, "c": 9.69, "beta": 90.37}, "sites": [["Y", "2e", 0.0745, 0.25, 0.1839], ["Sb", "2e", 0.4128, 0.25, 0.7979], ["Se", "2e", 0.1, 0.25, 0.6569], ["Se", "2e", 0.4211, 0.25, 0.3424], ["Se", "2e", 0.7718, 0.25, 0.9921]], "relaxed_in": "r²SCAN+rVV10", "starting_structure": "a calculated one from the Alexandria database"}, "values": {"r²SCAN_gap_without_the_coupling_eV": 1.07, "r²SCAN_gap_with_the_coupling_eV": 1.02, "valence_top_at": "near k = (0.5, 0.06, 0)", "conduction_bottom_at": "zone-boundary point k = (0, 0, 0.5)", "valence_spin_splitting_meV": 0, "valence_spin_splitting_coefficient_α_eV_Å": 0, "conduction_spin_splitting_meV": 0, "conduction_spin_splitting_coefficient_α_eV_Å": 0}, "ground_state": {"method": "r²SCAN+rVV10", "program": "dft", "energy_above_hull_meV_per_atom": 30, "magnetic_order": "none"}, "notes_on_the_results": {"notes": ["Without the coupling, neither edge is a threefold level that lies clear of the other bands, so no split-off energy is given."]}, "run_times": {"this_property": ["r²SCAN single point, 2 runs (10 atoms): 13 s (36 k-points) and 20 s (140 k-points) on 4 vCPUs (AMD EPYC).", "r²SCAN single point with band energies (10 atoms, 36 k-points, bands at 86 k-points): 12 s on 16 vCPUs (AMD EPYC).", "r²SCAN single point with band energies, 2 runs (10 atoms, 36 k-points): 12 s (bands at 22 k-points) and 22 s (bands at 29 k-points) on 4 vCPUs (AMD EPYC).", "r²SCAN+SOC single point with band energies (10 atoms, 36 k-points, with a search for the band edges over many further k-points): 20 s on 16 vCPUs (AMD EPYC).", "Together these used 13 vCPU-minutes."]}}